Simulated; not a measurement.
{"formula": "Na2AgSnCl6", "space_group": "R3", "property": "plasma frequency and Fermi velocity", "method": {"name": "r²SCAN+rVV10", "program": "The DFT code and BoltzTraP2 26.3.1", "known_error": "In our tests on 28 metals, its plasma frequencies missed the measured ones by 13% in the median and were mostly too high, most of all in the magnets Fe and FeSn, at 1.7 and 2.6 times the measured."}, "notes": ["BoltzTraP2 interpolated the bands from 172 irreducible k-points. The sums over the Fermi surface are at 300 K, without spin–orbit coupling. The plasma frequency is Drude's, unscreened. All electrons are taken to have one mean free path λ, which isn't calculated. Correlations that make electrons heavier are left out."], "caution": "The crystal's structure or ground state is in some doubt; see the notes after the results.", "values": {"plasma_frequency_eV": 1.61, "rms_fermi_velocity_1e5_m_per_s": 2.92, "resistivity_times_mean_free_path_1e-16_ohm_m2": 55.8, "lowest_plasma_frequency_eV": 1.42, "highest_plasma_frequency_eV": 1.94, "resistivity_times_mean_free_path_along_best_axis_1e-16_ohm_m2": 39.9, "resistivity_times_mean_free_path_along_worst_axis_1e-16_ohm_m2": 69.7}, "structure": {"cell": {"a": 6.821, "c": 18.495}, "sites": [["Na", "3a", 0, 0, 0], ["Na", "3a", 0, 0, 0.4951], ["Ag", "3a", 0, 0, 0.1956], ["Sn", "3a", 0, 0, 0.6919], ["Cl", "9b", 0.0403, 0.352, 0.2696], ["Cl", "9b", 0.0422, 0.702, 0.7695]], "relaxed_in": "r²SCAN+rVV10", "starting_structure": "a calculated one from the Alexandria database"}, "ground_state": {"method": "r²SCAN+rVV10", "program": "dft", "energy_above_hull_meV_per_atom": 67, "magnetic_order": "none"}, "notes_on_the_results": {"notes": ["The plasma frequency is 1.42 eV in the ab plane and 1.94 along c, with a root mean square of 1.61. On their own k-mesh, these sums have 0.29 states per eV and atom at the Fermi level.", "The resistivity times λ is 69.7 × 10⁻¹⁶ Ω m² in the ab plane and 39.9 along c, with a harmonic mean of 55.8.", "The remaining notes are on the crystal's structure and ground state.", "In our runs, under 1% of the halogen-rich crystals that began from a measured structure were metals without moments. So the real crystal may distort, split its valences or take moments, and have a gap, though HSE06 seldom opened one in such a metal's own structure."]}, "run_times": {"this_property": ["r²SCAN+rVV10 single point with band energies, 3 runs (10 atoms, 6×6×6 k-mesh): from 16 s (bands at 60 k-points) to 24 s (bands at 172 k-points) on 16 vCPUs (Intel Xeon), summing to 61 s.", "BoltzTraP2, band interpolation and Boltzmann transport, 2 runs (10 atoms, 1 band): 1 s (60 irreducible k-points) and 2 s (172 irreducible k-points) on 4 vCPUs (AMD EPYC).", "Together these used 16 vCPU-minutes."]}}